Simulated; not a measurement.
{"step": "N2H4* → NH2NH* + H*", "covered_by": "hfac*, 2 in the cell, or 1.3 a nm²", "abbreviations": {"hfac": "hexafluoroacetylacetonate, C5HO2F6"}, "face": "Ru(0001)", "about": "Part of a network of reactions for the thermal atomic layer deposition of Ru on itself. The slab was cut from the crystal at rev-vdW-DF2's lattice (a = 2.711, c = 4.276 Å), and is 6.4 Å thick, with its lowest 50% of atoms held. In rev-vdW-DF2's tests of this slab with Cl, CO and an adatom, a finer k-mesh than the energies' moved an energy of adsorption by up to 0.01 eV (0.5%), a wider cell (where the site was the same) by 0.01 eV (0.6%), and more held layers by 0.07 eV (3.3%), where the percentages are of those energies' mean size.", "method": "Plane-wave PAW DFT in our DFT code. rev-vdW-DF2 made the structures and vibrations, from starts that learned potentials proposed, and r²SCAN+rVV10, optB88-vdW and RPBE are single points on those structures. optB88-vdW is close kin to rev-vdW-DF2, so their agreement shows little. RPBE has no dispersion, so it binds large fragments too weakly, to the slab and to each other. A star marks what is adsorbed. Energies are electronic, with no zero-point energy unless they say so. PET-MAD ran with D3 dispersion. The slab is Ru100, with its lowest 50 atoms held, in a cell of 1.59 nm² by 25 Å, with a dipole correction. Its k-mesh is 2×2 shifted for structures and 3×3 shifted for energies, which are extrapolated from a Gaussian smearing of 0.2 eV. Each energy had a search for lower electronic states. rev-vdW-DF2's also tested for a magnet, and the other methods have spin only where it found one. In a bond or a structure the slab's atoms are marked (s) and the layer's (l), and z is from the slab's highest atom under the layer alone. Atoms count as bonded within 1.22 times the sum of their covalent radii plus 0.1 Å, and hollows of different stacking aren't told apart. Wavenumbers are with the slab held still, so by the reduced mass the stretch of a bond to one of its atoms is too low, by up to about half where that atom is much the lighter. The layer is held still too, so the stretch of a heavy atom's bond to one of its light atoms can be several times too low. The layer's copies are spectators, and whatever the equation names is added to them. Every structure has that same count, which stay whole on the slab but are arranged anew, and its energy is taken against the layer alone, as its own search arranged it, which needn't be the lowest way. What is added can squeeze the spectators into the rest of a small cell, which can cost more than on a wide face at this coverage. Only a metal atom that is added, bare or in a complex, may bond to spectators, and not if one of its ligands is their like. Any other bond to one counts as another species, and so as another step. Whether such a layer would form, or last at a process's temperature, isn't tested here. Each reactant and product is at its lowest found, in a cell of its own with the whole layer.", "the_layer_alone_in_rev-vdW-DF2": {"copies_by_their_bonds": {"C to 1 Ru (×2); C to 2 Ru; O to 2 Ru (×2)": 2}}, "search": "The learned potential PET-MAD began 18 scans and 40 guesses with the bonds half made, tried tops in 112 further arrangements of the spectators, and refined the lowest. DFT tried 3 of its lowest paths, and a lower one may exist. Moves between sites, of the spectators too, are taken to be faster than the step.", "known_errors": ["Against 15 barriers of small molecules on Ru, Rh, Ir and NiAl, derived from measurements (three are those of functionals that match molecular beams, one of them RPBE), the mean absolute error was 0.41 eV (46% of the mean size) in rev-vdW-DF2, 0.50 (55%) in r²SCAN+rVV10, 0.35 (39%) in optB88-vdW and 0.16 (18%) in RPBE. On average rev-vdW-DF2 put the 7 from the gas 0.56 eV (77%) too low, the 5 splittings on the surface 0.29 eV (31%) too low and the 3 recombinations 0.28 eV (22%) too high. In rev-vdW-DF2, 29 differences between them of over 0.2 eV (0.87 on average) were 58% off, and 86% had the right sign. So rev-vdW-DF2 missed our pass mark (0.2 eV and 25%, with differences under 50% off and 85% right in sign). RPBE met it. Trends between faces are barely tested. No measured case had a halogen, a precursor or a large ligand, or was on Mo or a silicide.", "That check is of clean faces. Among spectators only two values were checked, water's binding among O on Ru and CO's barrier to burning among O on Rh (with 0.44 of a layer, against the measured 0.5), and the mean absolute error was 0.18 eV (20% of the mean size) in rev-vdW-DF2, 0.33 (37%) in r²SCAN+rVV10, 0.18 (21%) in optB88-vdW and 0.27 (30%) in RPBE. These are too few for a pass.", "A lower arrangement may exist. A fragment that is no step's reactant has seldom had such a start.", "Of 161 random states and tops on covered faces, a search twice as long from another seed found one lower by over 0.1 eV for 29 (18%), by 1.12 eV at most, and only a higher one for 25. It found one for 1 of the 2 that had none.", "In 14 random cases with no spin in the narrower cells, VASP's r²SCAN+rVV10 gave the saddles' heights over their two ends within 0.008 eV of this program's on average (1.0% of their mean size), and 0.04 eV at worst."], "outcome": "The top is a saddle that was converged on DFT's forces, with a negative curvature along its mode. DFT relaxations from its two sides gave the structures before and after it. Those could stop at 0.05 eV/Å, so either may be a shelf and no true minimum.", "top_above_the_reactants_eV": {"covered": {"rev-vdW-DF2": 1.2, "r²SCAN+rVV10": 1.28, "optB88-vdW": 1.22, "RPBE": 1.18, "range": "0.10 eV, 8% of their mean size (0.08 eV without RPBE)"}, "clean": {"rev-vdW-DF2": 0.86, "r²SCAN+rVV10": 0.93, "optB88-vdW": 0.9, "RPBE": 0.92}}, "top_above_the_free_molecule_eV": {"covered": {"rev-vdW-DF2": -1.29, "r²SCAN+rVV10": -1.38, "optB88-vdW": -1.25, "RPBE": -0.18, "range": "1.20 eV, 117% of their mean size (0.13 eV without RPBE)", "signs": "agree"}, "clean": {"rev-vdW-DF2": -0.87, "r²SCAN+rVV10": -0.98, "optB88-vdW": -0.78, "RPBE": 0.13}}, "top_above_the_products_eV": {"covered": {"rev-vdW-DF2": 1.62, "r²SCAN+rVV10": 1.75, "optB88-vdW": 1.56, "RPBE": 1.53, "range": "0.22 eV, 14% of their mean size (0.19 eV without RPBE)"}, "clean": {"rev-vdW-DF2": 1.6, "r²SCAN+rVV10": 1.74, "optB88-vdW": 1.58, "RPBE": 1.53}}, "reaction_energy_eV": {"covered": {"rev-vdW-DF2": -0.41, "r²SCAN+rVV10": -0.47, "optB88-vdW": -0.35, "RPBE": -0.35, "range": "0.12 eV, 30% of their mean size (0.12 eV without RPBE)", "signs": "agree"}, "clean": {"rev-vdW-DF2": -0.74, "r²SCAN+rVV10": -0.81, "optB88-vdW": -0.68, "RPBE": -0.61}}, "rise_of_the_top_from_the_clean_face_eV": {"rev-vdW-DF2": -0.42, "r²SCAN+rVV10": -0.39, "optB88-vdW": -0.47, "RPBE": -0.32, "range": "0.15 eV, 37% of their mean size (0.08 eV without RPBE)", "signs": "agree"}, "rates": {"about": "By transition-state theory, at kT/h over the highest in free energy of the top and the two sides, with no tunnelling, diffusion or count of equivalent paths. Where two fragments meet, a constant is per site, and is to be multiplied by both coverages. The adsorbate's atoms vibrate harmonically on a rigid slab, with imaginary modes and those under 50 cm⁻¹ raised to that, which understates the entropy of what is loosely bound. They leave out the layer's own vibrations and the entropy of its arrangements.", "°C": [200, 300, 400], "forward": {"rev-vdW-DF2_zero_point_change_to_the_top_eV": -0.26, "rev-vdW-DF2_prefactor_over_the_top_at_300_°C_per_s": "1.7e+13", "log10_rate_constant_per_s": {"rev-vdW-DF2": [3.1, 5.0, 6.3], "r²SCAN+rVV10": [2.3, 4.3, 5.7], "optB88-vdW": [3.0, 4.8, 6.2], "RPBE": [3.3, 5.2, 6.5], "range": [1.0, 0.9, 0.8], "range_without_RPBE": [0.8, 0.7, 0.6]}}, "backward": {"rev-vdW-DF2_zero_point_change_to_the_top_eV": -0.09, "rev-vdW-DF2_prefactor_over_the_top_at_300_°C_per_s": "3.1e+13", "log10_rate_constant_per_s": {"rev-vdW-DF2": [-2.8, 0.1, 2.2], "r²SCAN+rVV10": [-4.2, -1.0, 1.2], "optB88-vdW": [-2.3, 0.6, 2.6], "RPBE": [-1.9, 0.9, 2.8], "range": [2.3, 1.9, 1.6], "range_without_RPBE": [1.9, 1.6, 1.4]}}, "from_the_gas": {"about": "Of an ideal gas that is trapped at every collision, and then either leaves or takes this step, on 15 sites a nm². It assumes a free way to where the path begins, which may be a ready hole in the layer, so the real chance may be orders of magnitude lower.", "collisions_per_site_and_s_at_10_Pa": [14000.0, 13000.0, 12000.0], "log10_chance_per_collision_if_the_way_in_is_free": {"rev-vdW-DF2": [0.0, 0.0, 0.0], "r²SCAN+rVV10": [0.0, 0.0, 0.0], "optB88-vdW": [0.0, 0.0, 0.0], "RPBE": [-1.0, -1.5, -1.8], "range": [1.0, 1.5, 1.8], "range_without_RPBE": [0.0, 0.0, 0.0]}}}, "in_rev-vdW-DF2": {"apart": {"N2H4*": "N to 1 Ru (×2)", "H*": "H to 3 Ru", "NH2NH*": "N to 2 Ru; N to 1 Ru"}, "along_the_path": {"before": {"eV_against_the_top_on_the_structures_mesh": -1.11, "parting_N1–H3_Å": 1.03, "bonded": "N to 1 Ru (×2)"}, "top": {"eV_against_the_top_on_the_structures_mesh": 0.0, "parting_N1–H3_Å": 1.53, "bonded": "N to 1 Ru (×2); H to 1 Ru"}, "after": {"eV_against_the_top_on_the_structures_mesh": -1.46, "parting_N1–H3_Å": 2.58, "bonded": "N to 2 Ru; H to 3 Ru; N to 1 Ru"}}, "at_the_top": {"bonds_to_the_slab_Å": {"N1–Ru(s)": [2.09], "H3–Ru(s)": [1.83], "N4–Ru(s)": [2.17]}, "own_bonds_Å": {"N1–H2": 1.03, "N1–N4": 1.45, "N4–H5": 1.03, "N4–H6": 1.03}, "bader_charge_e": -0.06, "bader_charges_e": {"N1": -0.65, "H2": 0.38, "H3": 0.06, "N4": -0.69, "H5": 0.4, "H6": 0.44}, "work_function_eV": {"the_layer_alone": 5.59, "with_it": 5.25}, "wavenumbers_cm-1": "1224i 137 202 253 387 421 490 529 689 895 1098 1110 1198 1288 1540 3219 3313 3331", "to_the_nearest_spectators_Å": ["H6–O(l) 2.00", "H5–O(l) 2.51"], "structure_Å": "N1 0.00 0.00 1.84; H2 0.54 0.19 2.70; H3 0.34 -1.38 1.28; N4 -1.38 0.41 1.97; H5 -1.93 -0.25 2.54; H6 -1.41 1.36 2.38; Ru(s) 0.63 0.46 -0.09; Ru(s) -0.72 -1.94 -0.10; Ru(s) -2.02 0.50 -0.11; O(l) -0.52 3.08 1.88; O(l) -4.21 -0.84 1.67"}}, "notes": ["Some of the clean face's values are from a cell of another width."], "doubts": ["The barrier to getting through the layer from the gas has no estimate here, and may be what limits this step."], "run_times": ["a search for a fragment's layers with the learned potential PET-MAD (212 atoms): 6,185 s on 16 vCPUs (AMD EPYC).", "anneals by molecular dynamics, and relaxations with a learned potential, and not DFT (128 atoms): 89 s on one shared H100.", "relaxations with a learned potential, and not DFT (128 atoms): 2 s on one shared H100.", "rev-vdW-DF2 relaxation of a slab in our DFT code, 4 runs (128 atoms): 179 to 399 s each on 16 vCPUs (AMD EPYC, Intel Xeon).", "a run of our DFT code that needed more memory (128 atoms): 363 s on 16 vCPUs (AMD EPYC).", "rev-vdW-DF2 single point on a slab in our DFT code, with a search for lower electronic states (128 atoms): 447 s on 32 vCPUs (AMD EPYC).", "a search for a fragment's poses with the learned potential PET-MAD (106 atoms): 143 s on 16 vCPUs (AMD EPYC).", "a search for a step's saddles with the learned potential PET-MAD, 2 runs (106 to 134 atoms): 1,766 to 2,145 s each on 16 vCPUs (AMD EPYC, Intel Xeon).", "a search for a fragment's poses among spectators with the learned potential PET-MAD (134 atoms): 667 s on 16 vCPUs (Intel Xeon).", "rev-vdW-DF2 search for a saddle and its ends in our DFT code, with the learned potential PET-MAD choosing the steps (134 atoms): 2,119 s on 16 vCPUs (AMD EPYC).", "rev-vdW-DF2 single point on a slab in our DFT code, with a search for lower electronic states, 3 runs (128 to 134 atoms): 69 to 1,735 s each on 16 vCPUs (AMD EPYC, Intel Xeon).", "r²SCAN+rVV10 single point on a slab in our DFT code, with a search for lower electronic states, 2 runs (128 to 134 atoms): 574 to 1,329 s each on 16 vCPUs (Intel Xeon).", "optB88-vdW single point on a slab in our DFT code, with a search for lower electronic states, 2 runs (128 to 134 atoms): 141 to 240 s each on 16 vCPUs (AMD EPYC, Intel Xeon).", "RPBE single point on a slab in our DFT code, with a search for lower electronic states, 2 runs (128 to 134 atoms): 117 to 119 s each on 16 vCPUs (AMD EPYC).", "rev-vdW-DF2 force constants of an adsorbate by finite differences in our DFT code (134 atoms): 1,903 s on 16 vCPUs (Intel Xeon)."]}